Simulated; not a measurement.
{"formula": "Pb2ZrTiO6", "space_group": "Cm", "property": "band gap under pressure", "method": {"name": "r²SCAN, from cells of slightly less and more volume with the shape and atoms relaxed, at 0 K", "program": "dft", "known_error": "In our tests of r²SCAN on nine mostly stiff crystals without moments, the gap's dE/d ln V was on average 1.0 eV from the measured one and its dE/dP 7 meV per GPa, though a soft crystal's error per GPa can be many times that."}, "notes": ["The slopes leave out spin–orbit coupling, which can change them.", "The remaining notes are on the crystal's structure and ground state.", "In a wide-gap oxide of Ti, V, Nb, Ta, Mo or W, the gap in r²SCAN is typically 0 to 15% below the measured edge of absorption, by our tests.", "With spin–orbit coupling a gap in r²SCAN is usually too narrow, so it needn't be nearer the real one than the gap without."], "caution": "Some of these results are doubtful; see the notes after them.", "structure": {"cell": {"a": 5.962, "b": 5.804, "c": 7.983, "beta": 90.44}, "sites": [["Pb", "2a", 0, 0, 0], ["Pb", "2a", 0.001, 0, 0.5207], ["Zr", "2a", 0.4454, 0, 0.2727], ["Ti", "2a", 0.4693, 0, 0.7731], ["O", "2a", 0.3984, 0, 0.0136], ["O", "2a", 0.4001, 0, 0.5399], ["O", "4b", 0.1559, 0.2506, 0.7797], ["O", "4b", 0.1641, 0.2363, 0.2844]], "relaxed_in": "r²SCAN", "starting_structure": "a calculated one from the Alexandria database"}, "values": {"gap_slope_with_pressure_meV_per_GPa": null, "gap_slope_with_log_volume_eV": null, "least_direct_gap_slope_with_log_volume_eV": null, "hydrostatic_bulk_modulus_GPa": 112}, "measured": ["Measured on PbZr0.5Ti0.5O3 (alloy): bulk modulus 76 GPa (ceramic, sample possibly porous)."], "ground_state": {"method": "r²SCAN", "program": "dft", "energy_above_hull_meV_per_atom": 29, "band_gap_eV": 3.21, "band_gap_with_spin_orbit_eV": 3.0, "magnetic_order": "none"}, "notes_on_the_results": {"notes": ["With 2% less and more volume (steps of 0.02 in ln V), and the shape and atoms relaxed, the pressure changes by +2.40 and −2.10 GPa, which is a bulk modulus of 112 GPa. Each 1% of volume changes a by 0.57%, b by 0.30% and c by 0.12%, and the angles too.", "The r²SCAN gap changes by −49 meV when squeezed and by +37 meV when stretched. Those make no single slope. The squeezed side alone gives a dE/d ln V of 2.46 eV and the stretched side 1.85, and neither counts as a result.", "The least direct gap changes by −49 meV when squeezed and by +37 meV when stretched. Those make no single slope. The squeezed side alone gives a dE/d ln V of 2.46 eV and the stretched side 1.85, and neither counts as a result.", "Its elastic constants didn't settle whether the structure is mechanically stable, and these results are for it with its symmetry kept.", "The remaining notes are on the crystal's structure and ground state.", "Another structure of this formula, one from the Materials Project in space group P4mm, lies 8 meV per atom below the crystal."]}, "run_times": {"this_property": ["r²SCAN relaxation in a fixed cell, 9 runs (10 atoms, 300 k-points): from 15 s (1 step) to 39 s (6 steps) on 16 vCPUs, summing to 3.9 min.", "r²SCAN single point with band energies, 3 runs (10 atoms, 64 k-points, bands at 42 k-points): 13 to 15 s each on 4 vCPUs (AMD EPYC), summing to 43 s.", "Together these used 66 vCPU-minutes."]}}